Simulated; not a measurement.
{"material": "amorphous Ta₅₀Ti₃₅Pb₁₅ oxide", "nominal_atomic_percent": {"O": 67.74, "Pb": 4.84, "Ta": 16.13, "Ti": 11.29}, "how_its_cells_were_made": "The learned potential PET-MAD-S 1.6 cooled 6 melts of about 99 atoms (starting temperature 3800 to 4400 K) at 85 to 98 K/ps, with its pressure corrected to DFT's, to 45% of their starting temperature, and then to 300 K in a few ps. VASP, in r²SCAN+rVV10 without spin, then relaxed each glass's atoms and volume at 0 K. Springs kept the hot anions from pairing. So fast a quench leaves more disorder than a real glass has, and the composition may really crystallise or unmix.", "cell": "Number 5 of 6. One cell's values scatter about the glass's.", "atoms_in_the_cell": {"O": 67, "Pb": 5, "Ta": 16, "Ti": 11}, "structure": {"method": "A learned potential's quench, last relaxed in r²SCAN+rVV10 by our DFT code.", "cubic_cell_side_angstrom": 11.075, "positions_angstrom": {"O": [[5.21, 3.86, 7.62], [9.84, 6.47, 9.66], [7.8, 8.11, 10.72], [2.52, 10.78, 5.63], [4.56, 9.9, 8.01], [2.15, 2.83, 9.05], [2.23, 4.25, 6.92], [3.93, 2.07, 1.34], [3.72, 4.4, 10.31], [7.51, 4.79, 5.98], [9.25, 0.23, 7.71], [0.65, 4.79, 4.76], [0.67, 7.02, 0.26], [8.6, 5.67, 0.73], [2.72, 6.48, 5.72], [2.12, 0.51, 2.73], [8.1, 3.9, 8.55], [2.3, 6.91, 2.91], [3.43, 6.8, 0.52], [3.23, 4.32, 2.44], [10.47, 10.02, 3.75], [4.33, 8.57, 6.02], [3.75, 6.31, 8.65], [5.4, 10.98, 4.72], [1.4, 8.54, 4.8], [0.89, 4.59, 10.07], [3.03, 2.47, 4.46], [4.22, 1.3, 9.79], [1.19, 6.17, 8.1], [9.45, 9.04, 8.36], [10.13, 3.54, 0.01], [5.61, 5.69, 1.11], [9.8, 2.77, 4.52], [5.71, 6.47, 6.87], [10.62, 2.83, 8.15], [6.89, 8.55, 8.07], [8.18, 2.23, 6.29], [8.17, 9.93, 2.06], [8.21, 8.25, 5.61], [6.32, 5.8, 9.55], [9.92, 0.78, 2.19], [10.55, 6.68, 6.17], [6.21, 10.62, 10.19], [7.02, 1.6, 8.82], [6.72, 10.88, 6.97], [10.09, 10.03, 11.03], [1.61, 2.18, 0.32], [0.75, 2.98, 2.69], [9.95, 7.96, 2.18], [9.08, 5.36, 4.28], [3.32, 9.49, 3.47], [6.1, 2.65, 5.07], [8.72, 3.67, 2.51], [10.96, 5.51, 2.02], [8.47, 10.81, 5.24], [7.78, 1.56, 3.73], [0.69, 0.55, 9.29], [1.09, 9.3, 2.06], [4.71, 6.88, 3.65], [8.25, 6.39, 7.7], [6.82, 3.2, 0.42], [0.38, 0.81, 4.86], [4.97, 8.02, 9.86], [9.51, 1.39, 9.95], [5.61, 8.84, 1.45], [6.53, 4.47, 3.31], [4.46, 1.12, 7.04]], "Pb": [[1.75, 1.82, 6.62], [7.92, 1.19, 0.71], [3.22, 10.08, 1.28], [7.39, 8.03, 2.76], [4.4, 4.21, 5.4]], "Ta": [[2.36, 4.85, 8.75], [2.55, 2.39, 2.69], [10.45, 5.48, 0.04], [1.34, 10.29, 4.03], [8.76, 2.2, 8.06], [8.77, 6.49, 5.87], [6.65, 4.94, 7.87], [5.5, 0.55, 8.65], [3.91, 6.0, 2.14], [3.24, 7.88, 4.5], [5.11, 7.95, 7.84], [9.67, 0.78, 4.04], [0.29, 2.53, 9.97], [7.27, 4.57, 1.47], [10.61, 4.22, 3.41], [7.8, 3.52, 4.43]], "Ti": [[6.77, 0.93, 5.28], [6.22, 8.96, 10.88], [0.64, 7.45, 1.96], [8.23, 9.85, 6.89], [4.25, 10.6, 6.11], [8.56, 7.63, 9.11], [1.17, 5.81, 6.28], [10.22, 10.76, 9.37], [9.94, 9.81, 1.8], [4.66, 6.1, 10.34], [3.33, 2.56, 10.72]]}}, "density": {"method": "The volume that VASP's r²SCAN+rVV10 gave after the learned potential's quench.", "known_error": "It was 4% from the measured density (root mean square) in 45 oxide glasses and dense films.", "g_per_cm3": 6.76}, "thermal_conductivity": {"method": "Calculated by the harmonic theory of Allen and Feldman, in r²SCAN+rVV10 without spin, by our plane-wave PAW DFT code. That relaxed the cell's atoms again at its volume, to 0.003 eV/Å, and found its force constants by perturbation theory, at 500 eV and Γ. They were interpolated to 4×4×4 wavevectors, with the long-ranged forces of the Born charges. A mode's diffusivity sums its couplings to the others by the heat flux, and we gave that sum's delta function a Gaussian's standard deviation of 1.1 meV, which is four spacings of the lower half of the modes. The modes have Bose–Einstein statistics, and the structure is frozen at every temperature. Anharmonicity, the long free paths of sound waves, any electrons' heat and a film's interfaces are left out.", "known_error": "It usually reads low, and it failed its check on films. For about 55 bulk oxide glasses at room temperature, it gave a median 0.8 of the measured value, and 0.65 to 1.1 for eight in ten. About a quarter of those were measured as diffusivities, which we multiplied by our own heat capacities. For 19 oxide and nitride films the median was 0.8 too, but that range was 0.5 to 1.6, and it predicted the changes between one laboratory's films no better than assuming none. In–Zn and In–Ga–Zn oxides read 0.45 to 0.75, and no oxide of Hf or Zr could be checked. Other temperatures are nearly unchecked, and the cold values can be much lower still, as Si₃N₄'s was at 100 K.", "at_300_k_w_per_m_k": 0.633, "along_x_y_and_z_at_300_k_w_per_m_k": [0.591, 0.685, 0.622], "by_temperature_w_per_m_k": {"100 K": 0.308, "150 K": 0.427, "200 K": 0.517, "250 K": 0.583, "300 K": 0.633, "400 K": 0.696, "500 K": 0.733, "600 K": 0.755}}, "dielectric_response": {"method": "Perturbation theory in r²SCAN+rVV10 by our DFT code, on a shifted 2×2×2 mesh, with the ions' part from the harmonic modes at Γ. One soft mode can dominate that part in a cell.", "known_error": "These weren't themselves checked against measurements. In 356 oxide cells both constants were a median 2% above those of a method in VASP, whose static constant erred by about 25% against measured oxides. That one was 1.6 to 1.8 times too high for five of nine films with much La or Zr, and only 0.4 to 0.6 of the four highest measured constants, those of Nb₂O₅, SrTa₂O₆, LaLuO₃ and a bismuth borate.", "electronic_dielectric_constant": 4.62, "static_dielectric_constant": 22.0, "mean_born_charges_e": {"O": -2.49, "Pb": 3.32, "Ta": 6.08, "Ti": 4.81}}, "run_times": ["r²SCAN+rVV10 relaxation, perturbation theory with a field and Allen–Feldman sums in our DFT code (99 atoms): 602 s on 16 vCPUs (AMD EPYC)."]}